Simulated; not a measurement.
{"formula": "MoN", "space_group": "Pm-3m", "property": "relaxed structure and formation energy", "method": {"name": "r²SCAN", "program": "dft", "known_error": "On compounds other than oxides and halides in our tests, it missed measured formation enthalpies by 0.06 eV per atom and volumes by 1.6% on average. Its competing phases and elements may have used any of our builds. Put on one zero, their energies agreed within 0.13 meV per atom in nine of ten, but about one magnetic run in fifty ended in another state."}, "notes": ["A learned potential took the relaxation's first steps, and DFT finished it. No distortion of lower symmetry was looked for, except any that an order of spins or orbitals brings, so the crystal may be unstable against one.", "The hull is built from a list of measured and predicted phases of these elements, in the same method. Most of those were relaxed by a learned potential and then loosely by DFT, which in a few left the potential's cell as it was.", "In our tests the cohesive energies of 22 transition metals missed by 0.4 eV per atom on average, and a compound carries its elements' errors in proportion.", "The states at the Fermi level are averaged over about 0.1 eV.", "The formation energy is relative to bcc Mo and N₂ molecules."], "values": {"formation_energy_eV_per_atom": -0.444, "energy_above_hull_meV_per_atom": 102, "cohesive_energy_eV_per_atom": 5.65, "band_gap_eV": 0.0, "states_at_fermi_level_per_eV_per_atom": 0.38, "unenhanced_sommerfeld_coefficient_mJ_per_K2_per_mol_of_atoms": 0.91, "density_g_per_cm3": 7.98, "volume_Å3_per_atom": 11.44, "magnetic_order": "none", "dimensions_of_bonding": 3, "is_polar": false, "nearest_neighbours_Å": {"Mo–N": 2.05}, "neighbours": {"Mo": "4 N at 2.05 Å and 8 Mo at 2.89 Å", "N": "4 Mo at 2.05 Å"}, "lowest_mixture_of_other_formulas": [{"formula": "Mo5N6", "space_group": "P6_3/mcm", "share_of_atoms": 0.917, "formation_energy_eV_per_atom": -0.595, "structure_is_by_analogy": true}, {"formula": "Mo", "share_of_atoms": 0.083}], "energy_above_that_mixture_meV_per_atom": 102}, "measured": ["Measured on MoN (phase not stated): band gap 0 eV (a metal, no gap).", "Measured on MoN (hexagonal): density 9.18 g/cm³ (theoretical density).", "Measured on MoN (hexagonal): density 9.2 g/cm³ (298 K).", "Measured on MoN (phase not stated): density 9180 kg/m³.", "Measured on MoN (phase not stated): formation enthalpy -70 kJ/mol.", "Measured on MoN (phase not stated): formation enthalpy -70 kJ/mol, or -0.363 eV/atom.", "Measured on MoN (P63mc): volume 10.01 Å³/atom (diffraction)."], "structure": {"cell": {"a": 4.094}, "sites": [["Mo", "3c", 0, 0.5, 0.5], ["N", "3d", 0.5, 0, 0]], "relaxed_in": "r²SCAN", "before_relaxation": {"source": "a calculated one from the Alexandria database", "space_group": "Pm-3m", "cell": {"a": 4.123}, "sites": [["Mo", "3c", 0, 0.5, 0.5], ["N", "3d", 0.5, 0, 0]]}}, "notes_on_the_results": {"notes": ["Through its 4 N, Mo shares corners with 12 Mo (Mo–N–Mo 90 to 180°).", "Another structure of this formula, a measured one (COD 1532798) in space group P6_3mc, lies 69 meV per atom below the crystal. That structure has a formation energy of −0.512 eV per atom and 10.0 Å³ per atom, and is listed with 16 atoms in its primitive cell. On its own mesh of k-points, that structure's gap is zero in r²SCAN.", "No lower state came from starting with parallel spins."]}, "run_times": {"relaxation_and_ground_state": ["The learned potential PET-MAD, first guess at the structure, which DFT may not use (6 atoms): 12 s on 4 vCPUs (Intel Xeon).", "r²SCAN single point, 5 runs (6 atoms): from 5 s (128 k-points, spin-polarised) to 7 s (1,372 k-points) on 4 vCPUs (AMD EPYC), summing to 28 s.", "r²SCAN relaxation (6 atoms, 9×9×9 k-mesh, 6 steps): 8 s on 4 vCPUs (AMD EPYC).", "r²SCAN single point with band energies (6 atoms, 686 k-points, bands at 140 k-points): 8 s on 4 vCPUs (AMD EPYC).", "Together these used 3.7 vCPU-minutes."]}}